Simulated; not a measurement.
{"formula": "Sr2ScPt7P3", "space_group": "I-4m2", "property": "relaxed structure and formation energy", "method": {"name": "r²SCAN", "program": "our DFT code", "known_error": "On compounds other than oxides and halides in our tests, it missed measured formation enthalpies by 0.06 eV per atom and volumes by 1.6% on average. Its competing phases and elements may have used any of our builds. Put on one zero, their energies agreed within 0.13 meV per atom in nine of ten, but about one magnetic run in fifty ended in another state."}, "notes": ["A learned potential took the relaxation's first steps, and DFT finished it. No distortion of lower symmetry was looked for, except any that an order of spins or orbitals brings, so the crystal may be unstable against one.", "The values with spin–orbit coupling rest on a further run, with no atom moved. All the others leave it out. In our tests on six compounds, our DFT code and VASP differed by 0.01 eV per atom on average in the coupling's effect on the formation energy.", "The hull is built from a list of measured and predicted phases of these elements, in the same method. Most of those were relaxed by a learned potential and then loosely by DFT, which in a few left the potential's cell as it was.", "In our tests the cohesive energies of 22 transition metals missed by 0.4 eV per atom on average, and a compound carries its elements' errors in proportion.", "The states at the Fermi level are averaged over about 0.1 eV.", "A label such as Pt1 counts that element's sites, in the structure's order.", "Our list of phases has no other structure of this formula, so none was compared."], "structure": {"cell": {"a": 4.108, "c": 27.289}, "sites": [["Sr", "4e", 0, 0, 0.1661], ["Sc", "2a", 0, 0, 0], ["Pt", "2b", 0, 0, 0.5], ["Pt", "4e", 0, 0, 0.293], ["Pt", "4f", 0, 0.5, 0.0712], ["Pt", "4f", 0, 0.5, 0.5726], ["P", "2c", 0, 0.5, 0.25], ["P", "4e", 0, 0, 0.3793]], "relaxed_in": "r²SCAN", "before_relaxation": {"source": "a calculated one, made by putting other elements into a structure from the Materials Project or the Crystallography Open Database and relaxing it with the learned potential PET-OMat", "space_group": "I-4m2", "cell": {"a": 4.144, "c": 27.312}, "sites": [["Sr", "4e", 0, 0, 0.1661], ["Sc", "2a", 0, 0, 0], ["Pt", "2b", 0, 0, 0.5], ["Pt", "4e", 0, 0, 0.2922], ["Pt", "4f", 0, 0.5, 0.0721], ["Pt", "4f", 0, 0.5, 0.5726], ["P", "2c", 0, 0.5, 0.25], ["P", "4e", 0, 0, 0.3797]]}}, "values": {"formation_energy_eV_per_atom": -1.113, "energy_above_hull_meV_per_atom": 0, "cohesive_energy_eV_per_atom": 5.54, "band_gap_eV": 0.0, "states_at_fermi_level_per_eV_per_atom": 0.3, "unenhanced_sommerfeld_coefficient_mJ_per_K2_per_mol_of_atoms": 0.71, "density_g_per_cm3": 12.11, "volume_Å3_per_atom": 17.71, "magnetic_order": "none", "formation_energy_with_spin_orbit_eV_per_atom": -1.08, "band_gap_with_spin_orbit_eV": 0.0, "states_at_fermi_level_with_spin_orbit_per_eV_per_atom": 0.32, "dimensions_of_bonding": 3, "is_polar": false, "nearest_neighbours_Å": {"Pt–P": 2.36, "Pt–Pt": 2.83, "Sc–Pt": 2.83, "Sr–P": 3.08}, "neighbours": {"Sr": "6 P (2 at 3.08 and 4 at 3.16 Å) and 4 Pt at 3.11 Å [SrP₆ trigonal prism]", "Sc": "12 Pt (4 at 2.83, 4 at 2.85 and 4 at 2.90 Å) [cuboctahedron]", "Pt1": "8 Pt (4 at 2.83 and 4 at 2.85 Å) and 4 Sc at 2.90 Å", "Pt2": "3 P (1 at 2.36 and 2 at 2.37 Å) [PtP₃ trigonal plane]", "Pt3 and Pt4": "2 P at 2.44 to 2.46 Å (113 to 115° apart), 2 Sc at 2.83 to 2.85 Å and 6 Pt at 2.83 to 2.91 Å", "P1": "4 Pt at 2.37 Å and 4 Sr at 3.08 Å", "P2": "5 Pt (1 at 2.36, 2 at 2.44 and 2 at 2.46 Å) and 4 Sr at 3.16 Å"}, "lowest_mixture_of_other_formulas": [{"formula": "ScPt5P", "space_group": "P4/mmm", "share_of_atoms": 0.538, "formation_energy_eV_per_atom": -0.915, "structure_is_from": "Alexandria"}, {"formula": "SrPtP", "space_group": "P2_13", "share_of_atoms": 0.462, "formation_energy_eV_per_atom": -1.261, "structure_is_by_analogy": true}], "energy_above_that_mixture_meV_per_atom": -38}, "notes_on_the_results": {"notes": ["Through its 6 P, Sr shares faces with 2 Sr, edges with 2 Sr and 9 Pt, and corners with 8 Sr (Sr–P–Sr 124 to 134°) and 10 Pt. Through its 3 P, Pt2 shares edges with 5 Sr, and corners with 2 Sr and 10 Pt (Pt–P–Pt 104 to 123°). Through their 2 P, Pt3 and Pt4 each share edges with 2 Sr, and corners with 4 Sr and 8 Pt (Pt–P–Pt 73 to 123°). That count leaves out Sc.", "The formation energy is relative to fcc Sr (ferromagnetic in r²SCAN, unlike the real metal; the moments lower that metal by about 8 meV per Sr atom), hcp Sc (ferromagnetic in r²SCAN, unlike the real metal; the moments lower that metal by about 40 meV per Sc atom), fcc Pt and black P (measured enthalpies usually start from red P or else from white P, which lies higher).", "The relaxed crystal is itself among the listed phases, one built by analogy with a form of Ca₂ScPt₇P₃.", "No lower state came from starting with parallel spins."]}, "run_times": {"relaxation_and_ground_state": ["The learned potential PET-MAD, first guess at the structure, which DFT may not use (13 atoms): 13 s on 4 vCPUs (AMD EPYC).", "Our DFT code, r²SCAN single point, 5 runs (13 atoms): from 15 s (144 k-points, light settings) to 36 s (400 k-points) on 4 vCPUs (AMD EPYC), summing to 2.1 min.", "Our DFT code, r²SCAN relaxation (13 atoms, 243 k-points, 6 steps): 22 s on 16 vCPUs (AMD EPYC).", "Our DFT code, r²SCAN single point with band energies (13 atoms, 200 k-points, bands at 106 k-points): 17 s on 16 vCPUs (AMD EPYC).", "Our DFT code, r²SCAN single point with density of states (13 atoms, 147 k-points, 1,176-point k-mesh for the density of states): 18 s on 16 vCPUs (AMD EPYC).", "Our DFT code, r²SCAN+SOC single point with density of states (13 atoms, 147 k-points, 1,176-point k-mesh for the density of states): 53 s on 16 vCPUs (AMD EPYC).", "Together these used 39 vCPU-minutes."]}}